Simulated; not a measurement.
{"formula": "BaAu8Zn4", "space_group": "I4/mmm", "property": "relaxed structure and formation energy", "method": {"name": "r²SCAN", "program": "dft", "known_error": "On alloys and other crystals with few anions or none in our tests, it missed measured formation enthalpies by 0.05 eV per atom and volumes by 1.5% on average. Its competing phases and elements may have used any of our builds. Put on one zero, their energies agreed within 0.13 meV per atom in nine of ten, but about one magnetic run in fifty ended in another state."}, "notes": ["A learned potential took the relaxation's first steps, and DFT finished it. No distortion of lower symmetry was looked for, except any that an order of spins or orbitals brings, so the crystal may be unstable against one.", "The values with spin–orbit coupling rest on a further run, with no atom moved. All the others leave it out.", "The hull is built from a list of measured and predicted phases of these elements, in the same method. Most of those were relaxed by a learned potential and then loosely by DFT, which in a few left the potential's cell as it was.", "In our tests the cohesive energies of 22 transition metals missed by 0.4 eV per atom on average, and a compound carries its elements' errors in proportion.", "The states at the Fermi level are averaged over about 0.1 eV.", "A label such as Au1 counts that element's sites, in the structure's order.", "The formation energy is relative to bcc Ba, fcc Au and hcp Zn.", "Our list of phases has no other structure of this formula, so none was compared."], "caution": "Some of these results are doubtful; see the notes after them.", "structure": {"cell": {"a": 9.356, "c": 5.415}, "sites": [["Ba", "2a", 0, 0, 0], ["Au", "8i", 0.342, 0, 0], ["Au", "8j", 0.2749, 0.5, 0], ["Zn", "8f", 0.25, 0.25, 0.25]], "relaxed_in": "r²SCAN", "before_relaxation": {"source": "a calculated one from the Alexandria database", "space_group": "I4/mmm", "cell": {"a": 9.456, "c": 5.494}, "sites": [["Ba", "2a", 0, 0, 0], ["Au", "8i", 0.3429, 0, 0], ["Au", "8j", 0.2757, 0.5, 0], ["Zn", "8f", 0.25, 0.25, 0.25]]}}, "values": {"formation_energy_eV_per_atom": -0.321, "energy_above_hull_meV_per_atom": 57, "cohesive_energy_eV_per_atom": 3.04, "band_gap_eV": 0.0, "states_at_fermi_level_per_eV_per_atom": 0.28, "unenhanced_sommerfeld_coefficient_mJ_per_K2_per_mol_of_atoms": 0.66, "density_g_per_cm3": 13.83, "volume_Å3_per_atom": 18.23, "magnetic_order": "none", "formation_energy_with_spin_orbit_eV_per_atom": -0.32, "band_gap_with_spin_orbit_eV": 0.0, "states_at_fermi_level_with_spin_orbit_per_eV_per_atom": 0.3, "dimensions_of_bonding": 3, "is_polar": false, "nearest_neighbours_Å": {"Au–Zn": 2.71, "Zn–Zn": 2.71, "Ba–Au": 3.2}, "neighbours": {"Ba": "12 Au (4 at 3.20 and 8 at 3.43 Å) and 8 Zn at 3.57 Å", "Au1": "4 Zn at 2.84 Å, 9 Au (5 at 2.92 to 2.97 and 4 at 3.42 Å) and 1 Ba at 3.20 Å", "Au2": "4 Zn at 2.71 Å, 6 Au (2 at 2.92, 2 at 2.97 and 2 at 2.98 Å) and 2 Ba at 3.43 Å [distorted icosahedron]", "Zn": "2 Zn at 2.71 Å, 8 Au (4 at 2.71 and 4 at 2.84 Å) and 2 Ba at 3.57 Å [icosahedron]"}, "lowest_mixture_of_other_formulas": [{"formula": "BaAu5Zn2", "space_group": "Pnma", "share_of_atoms": 0.615, "formation_energy_eV_per_atom": -0.489, "structure_is_by_analogy": true}, {"formula": "Au5Zn3", "space_group": "Ibam", "share_of_atoms": 0.308, "formation_energy_eV_per_atom": -0.192, "structure_is_from": "the Materials Project"}, {"formula": "AuZn", "space_group": "P2_13", "share_of_atoms": 0.077, "formation_energy_eV_per_atom": -0.232, "structure_is_by_analogy": true}], "energy_above_that_mixture_meV_per_atom": 57}, "notes_on_the_results": {"notes": ["In a separate calculation of its elastic constants at 0 K, a strain lowered the structure's energy, so it came out mechanically unstable. These values are for it undistorted.", "The AuZn in the mixture lies 10 meV per atom below a measured form, which is in space group Pm-3m (COD 1510322).", "The relaxed crystal is itself among the listed phases, one from Alexandria.", "No lower state came from starting with parallel spins."]}, "run_times": {"relaxation_and_ground_state": ["The learned potential PET-MAD, first guess at the structure, which DFT may not use (13 atoms): 13 s on 4 vCPUs (AMD EPYC).", "r²SCAN single point, 5 runs (13 atoms): from 11 s (45 k-points, spin-polarised) to 28 s (360 k-points) on 4 vCPUs (Intel Xeon), summing to 1.7 min.", "r²SCAN relaxation, 2 runs (13 atoms): 13 s (160 k-points, 6 steps) and 13 s (360 k-points, 4 steps) on 16 vCPUs (AMD EPYC).", "r²SCAN single point with band energies (13 atoms, 180 k-points, bands at 94 k-points): 16 s on 16 vCPUs (AMD EPYC).", "r²SCAN single point with density of states (13 atoms, 81 k-points, 648-point k-mesh for the density of states): 28 s on 4 vCPUs (Intel Xeon).", "r²SCAN+SOC single point with density of states (13 atoms, 81 k-points, 648-point k-mesh for the density of states): 25 s on 16 vCPUs (AMD EPYC).", "Together these used 27 vCPU-minutes."]}}